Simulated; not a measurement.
{"formula": "Pd3PtBi2", "space_group": "Immm", "property": "relaxed structure and formation energy", "method": {"name": "r²SCAN", "program": "dft", "known_error": "On compounds other than oxides and halides in our tests, it missed measured formation enthalpies by 0.06 eV per atom and volumes by 1.6% on average. Its competing phases and elements may have used any of our builds. Put on one zero, their energies agreed within 0.13 meV per atom in nine of ten, but about one magnetic run in fifty ended in another state."}, "notes": ["A learned potential took the relaxation's first steps, and DFT finished it. No distortion of lower symmetry was looked for, except any that an order of spins or orbitals brings, so the crystal may be unstable against one.", "The values with spin–orbit coupling rest on a further run, with no atom moved. All the others leave it out. In our tests on four compounds of Pb, formation energies lay 0.12 eV per atom below measured enthalpies on average without the coupling, and 0.03 below with it.", "The hull is built from a list of measured and predicted phases of these elements, in the same method. Most of those were relaxed by a learned potential and then loosely by DFT, which in a few left the potential's cell as it was.", "In our tests the cohesive energies of 22 transition metals missed by 0.4 eV per atom on average, and a compound carries its elements' errors in proportion.", "Without spin–orbit coupling, which lowers free atoms of Tl, Pb, Bi and Po, the cohesive energy is too high.", "The states at the Fermi level are averaged over about 0.1 eV.", "A label such as Pd1 counts that element's sites, in the structure's order.", "The formation energy is relative to fcc Pd (ferromagnetic in r²SCAN, unlike the real metal; the moments lower that metal by about 10 meV per Pd atom), fcc Pt and rhombohedral Bi.", "Our list of phases has no other structure of this formula, so none was compared."], "values": {"formation_energy_eV_per_atom": -0.191, "energy_above_hull_meV_per_atom": 62, "cohesive_energy_eV_per_atom": 3.95, "band_gap_eV": 0.0, "states_at_fermi_level_per_eV_per_atom": 0.59, "unenhanced_sommerfeld_coefficient_mJ_per_K2_per_mol_of_atoms": 1.38, "density_g_per_cm3": 13.42, "volume_Å3_per_atom": 19.23, "magnetic_order": "none", "formation_energy_with_spin_orbit_eV_per_atom": -0.126, "band_gap_with_spin_orbit_eV": 0.0, "states_at_fermi_level_with_spin_orbit_per_eV_per_atom": 0.58, "dimensions_of_bonding": 3, "is_polar": false, "nearest_neighbours_Å": {"Pd–Pd": 2.79, "Pd–Pt": 2.82, "Pd–Bi": 2.83}, "neighbours": {"Pd1": "4 Pd at 2.79 Å, 4 Pt at 2.89 Å and 4 Bi at 2.98 Å [cuboctahedron]", "Pd2": "2 Pd at 2.79 Å, 2 Pt at 2.82 Å and 5 Bi (1 at 2.83 and 4 at 2.90 Å)", "Pt": "8 Pd (4 at 2.82 and 4 at 2.89 Å) and 4 Bi at 2.95 Å [cuboctahedron]", "Bi": "7 Pd (1 at 2.83, 4 at 2.90 and 2 at 2.98 Å) and 2 Pt at 2.95 Å"}, "shortest_distances_of_other_pairs_Å": {"Bi–Bi": 3.89}, "lowest_mixture_of_other_formulas": [{"formula": "Pd5Bi2", "space_group": "C2/m", "share_of_atoms": 0.7, "formation_energy_eV_per_atom": -0.256, "structure_is_from": "the Materials Project"}, {"formula": "PtBi", "space_group": "P6_3/mmc", "share_of_atoms": 0.267, "formation_energy_eV_per_atom": -0.277, "structure_is_from": "the Materials Project"}, {"formula": "Pt", "share_of_atoms": 0.033}], "energy_above_that_mixture_meV_per_atom": 62}, "structure": {"cell": {"a": 4.057, "b": 4.123, "c": 13.796}, "sites": [["Pd", "2a", 0, 0, 0], ["Pd", "4j", 0.5, 0, 0.139], ["Pt", "2c", 0.5, 0.5, 0], ["Bi", "4j", 0.5, 0, 0.3443]], "relaxed_in": "r²SCAN", "before_relaxation": {"source": "a calculated one from the Alexandria database", "space_group": "Immm", "cell": {"a": 4.09, "b": 4.131, "c": 14.005}, "sites": [["Pd", "2a", 0, 0, 0], ["Pd", "4j", 0.5, 0, 0.1375], ["Pt", "2c", 0.5, 0.5, 0], ["Bi", "4j", 0.5, 0, 0.342]]}}, "notes_on_the_results": {"notes": ["No lower state came from starting with parallel or opposed spins."]}, "run_times": {"relaxation_and_ground_state": ["The learned potential PET-MAD, first guess at the structure, which DFT may not use (6 atoms): 13 s on 4 vCPUs (Intel Xeon).", "r²SCAN single point, 7 runs: from 9 s (6 atoms, 288 k-points, light settings) to 28 s (12 atoms, 144 k-points, spin-polarised, light settings) on 4 vCPUs (AMD EPYC), summing to 1.8 min.", "r²SCAN single point, 3 runs (12 atoms, 144 k-points, spin-polarised, light settings): 11 to 16 s each on 16 vCPUs (AMD EPYC), summing to 40 s.", "r²SCAN relaxation (6 atoms, 336 k-points, 6 steps): 21 s on 4 vCPUs (AMD EPYC).", "r²SCAN relaxation (6 atoms, 768 k-points, 6 steps): 14 s on 16 vCPUs (AMD EPYC).", "r²SCAN single point with band energies (6 atoms, 392 k-points, bands at 327 k-points): 9 s on 16 vCPUs (AMD EPYC).", "r²SCAN single point with density of states (6 atoms, 147 k-points, 1,176-point k-mesh for the density of states): 17 s on 4 vCPUs (AMD EPYC).", "r²SCAN+SOC single point with density of states (6 atoms, 147 k-points, 1,176-point k-mesh for the density of states): 20 s on 16 vCPUs (AMD EPYC).", "Together these used 33 vCPU-minutes."]}}